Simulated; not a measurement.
{"formula": "CaAgBi", "space_group": "P6_3mc", "property": "point defect", "of": {"defect": "Li on Ca's site"}, "method": {"name": "HSE06 supercell at one k-point, with the atoms held where r²SCAN+rVV10 left them after a search in PBEsol, and corrected for its size", "program": "VASP 6.6.1, with our DFT code for the band gap and the permittivities, and pydefect 0.10.1 for the correction", "known_error": "Only two deep acceptors' levels were checked, which were 0.06 and 0.13 eV deeper than measured; those tests had no host whose gap r²SCAN closes."}, "notes": ["Charges from +1 to −1 were calculated, in a supercell of 48 atoms whose images lie 9.7 Å apart. There, at one mean-value k-point, away from Γ, VASP relaxed eight defect structures with PBEsol, and then, with r²SCAN+rVV10, the best at each charge that the defect held. A relaxation stops, often at its first step in the second functional, once it is predicted to gain under 4 meV more in the first or 8 meV in the second, and that gain is counted. One that runs out of steps may have up to 50 meV left. The size correction (after Kumagai and Oba) uses a static permittivity of 27 to 34 by axis, from our DFT code's perturbation theory with r²SCAN. That functional gives this crystal a direct gap of only 0.12 eV, so the permittivity is a rough one, from a coarse k-mesh that avoids the points of high symmetry.", "A shallow level's depth isn't the hybrid's own, since the model takes its mass and permittivity from the study in r²SCAN."], "caution": "Some of these results are doubtful; see the notes after them.", "structure": {"cell": {"a": 4.826, "c": 7.761}, "sites": [["Ca", "2a", 0, 0, 0], ["Ag", "2b", "1/3", "2/3", 0.1828], ["Bi", "2b", "1/3", "2/3", 0.7842]], "relaxed_in": "r²SCAN+rVV10", "starting_structure": "a calculated one from the Materials Project"}, "values": {"host_band_gap_eV": 0.13, "stable_charges": [0, -1], "transition_levels": [{"charges": "0/-1", "above_valence_band_eV": 0.0, "below_conduction_band_eV": 0.13, "kind": "shallow acceptor"}]}, "ground_state": {"method": "r²SCAN+rVV10", "program": "our DFT code", "energy_above_hull_meV_per_atom": 0, "magnetic_order": "none"}, "notes_on_the_results": {"notes": ["VASP then ran HSE06 on two of the defect's structures and on the perfect cell, with the atoms held. Those are the states that were stable in r²SCAN or might become so, and the hybrid hasn't tested any other charge. The valence-band top is the perfect cell's highest level, moved by r²SCAN's step from its k-point to the true top, and the gap of 0.1 eV is HSE06's by our DFT code. Spin–orbit coupling is left out, and may narrow that gap by up to about 1 eV.", "As the Fermi level rises through the gap, the defect's charge goes from 0 to −1. (0/−1) is shallow: no deeper state of its hole was found, and a hydrogen-like model with a calculated band mass of 0.26 free-electron masses binds it by under 0.01 eV. No positive state was found to be stable in the gap.", "Counting from the valence-band top, the study from r²SCAN+rVV10's energies, in the same gap, has (0/−1) shallow, under 0.01 eV from the valence-band top by a hydrogen-like model.", "At a charge of −1, it has 6 Ag at 2.97 to 3.82 Å, 6 Bi at 3.22 to 3.52 Å and 2 Ca at 3.71 to 3.88 Å, where Ca had 6 Ag at 3.13 to 3.72 Å, 6 Bi at 3.25 to 3.55 Å and 2 Ca at 3.88 Å.", "In HSE06 some of the charge is in a band at a charge of 0, so that state is left out.", "These further numbers aren't settled. A state at a charge of 0 isn't counted, since some of the charge is in a band. If it is counted, then by HSE06's own states, at 0 and −1, (0/−1) lies 0.58 eV inside the valence band. The energy of so spread a hole depends on the cell. At its one k-point, the perfect crystal's highest filled level lies 0.82 eV below the valence-band top, and the hole gains up to 0.10 eV by exchange with itself.", "With so narrow a gap in r²SCAN the bands are far from parabolic, so the band mass is rough, and so is a shallow level's depth. Only the nearest neighbours are listed, so longer bonds may be left out.", "The remaining notes are on the crystal's structure and ground state.", "In r²SCAN+rVV10, a gap as narrow as this crystal's is often half the real one, or less.", "Spin–orbit coupling takes the ground state's density of states at the Fermi level from 0.00 to 0.04 per eV per atom."]}, "run_times": {"this_property": ["Our DFT code, r²SCAN single point, 2 runs (6 atoms): 6 s (75 k-points) and 9 s (320 k-points) on 4 vCPUs (AMD EPYC).", "Our DFT code, r²SCAN single point with band energies, 6 runs (6 atoms): from 9 s (196 k-points, bands at 3 k-points) to 20 s (196 k-points, bands at 88 k-points) on 4 vCPUs (AMD EPYC), summing to 73 s.", "Our DFT code, HSE06 single point with band energies, 4 runs (6 atoms, 144 k-points): from 43 s (bands at 2 k-points) to 2.6 min (bands at 13 k-points) on 16 vCPUs (AMD EPYC), summing to 8.4 min.", "Our DFT code, r²SCAN DFPT permittivity and Born charges with their ground state (6 atoms, 75 k-points): 3.6 min on 4 vCPUs (AMD EPYC).", "Our DFT code, r²SCAN DFPT Γ-point phonons with their ground state (6 atoms, 75 k-points): 12 min on 4 vCPUs (AMD EPYC).", "pydefect, finite-size charge corrections, 8 runs: 2 s each on 4 vCPUs, summing to 16 s.", "Its runs, timed or not, include those on the perfect crystal, and the semilocal search for the defect's structures."]}}